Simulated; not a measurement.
{"formula": "K3CaHP2O8", "space_group": "C2/m", "property": "electronic permittivity and Born charges", "method": {"name": "HSE06 perturbation theory, with the ions held, on the structure from r²SCAN", "program": "dft", "known_error": "In our tests of HSE06 on 19 crystals without moments, the electronic permittivity was typically 2% from the measured one, and at worst 35% too low, but no tested crystal was molecular or hydrogen-bonded."}, "notes": ["The indices and the reflectance, at normal incidence, hold well below the gap and above the vibrations, and the polarisability is by Clausius and Mossotti's relation. A single permittivity is a mean over directions, and the single index and the reflectance follow from the mean electronic permittivity. The principal indices are listed lowest first, and the birefringence is their spread.", "Tensors have x along a and y in the plane of a and b, and a Born tensor is that of the atom at its site's listed position, with a row for each direction of the field. An element's sites are numbered in the structure's order.", "The remaining notes are on the crystal's structure and ground state.", "The gap in r²SCAN is typically 20 to 30% too narrow, by our tests."], "caution": "Some of these results are doubtful; see the notes after them.", "structure": {"cell": {"a": 9.881, "b": 5.725, "c": 7.398, "beta": 94.57}, "sites": [["K", "2a", 0, 0, 0], ["K", "4i", 0.331, 0, 0.3125], ["Ca", "2c", 0, 0, 0.5], ["H", "2b", 0, 0.5, 0], ["P", "4i", 0.3396, 0, 0.7529], ["O", "4i", 0.1847, 0, 0.7204], ["O", "4i", 0.3789, 0, 0.9627], ["O", "8j", 0.099, 0.2801, 0.3281]], "relaxed_in": "r²SCAN", "starting_structure": "a calculated one from the Materials Project"}, "values": {"electronic_permittivity": 2.41, "refractive_index": 1.55, "principal_refractive_indices": [1.537, 1.548, 1.574], "birefringence": 0.037, "reflectance_below_the_gap": 0.047, "electronic_polarisability_Å3_per_formula_unit": 15.9, "electronic_permittivity_tensor": [[2.45, 0, 0.05], [0, 2.4, 0], [0.05, 0, 2.39]], "born_charges_e": [{"site": "K1", "mean": 1.21, "tensor": [[1.14, 0, -0.07], [0, 1.27, 0], [-0.02, 0, 1.23]]}, {"site": "K2", "mean": 1.17, "tensor": [[1.17, 0, -0.02], [0, 1.18, 0], [-0.04, 0, 1.16]]}, {"site": "Ca", "mean": 2.58, "tensor": [[2.61, 0, 0.1], [0, 2.7, 0], [-0.12, 0, 2.42]]}, {"site": "H", "mean": 1.04, "tensor": [[2.16, 0, 0.6], [0, 0.29, 0], [1.33, 0, 0.66]]}, {"site": "P", "mean": 3.33, "tensor": [[3.32, 0, 0.29], [0, 3.3, 0], [0.11, 0, 3.36]]}, {"site": "O1", "mean": -1.71, "tensor": [[-2.51, 0, -0.4], [0, -1.29, 0], [-0.33, 0, -1.34]]}, {"site": "O2", "mean": -1.75, "tensor": [[-1.9, 0, -0.56], [0, -1.01, 0], [-0.83, 0, -2.35]]}, {"site": "O3", "mean": -1.72, "tensor": [[-1.52, -0.41, 0.19], [-0.46, -2.16, 0.47], [0.25, 0.47, -1.49]]}]}, "measured": ["Measured on HK3Ca(PO4)2 (phase not stated): refractive index 1.538 (at 589 nm, least principal value).", "Measured on HK3Ca(PO4)2 (phase not stated): refractive index 1.575 (at 589 nm, greatest principal value).", "Measured on HK3Ca(PO4)2 (phase not stated): refractive index 1.55 (at 589 nm, middle principal value)."], "ground_state": {"method": "r²SCAN", "program": "dft", "energy_above_hull_meV_per_atom": 0, "magnetic_order": "none"}, "notes_on_the_results": {"notes": ["The structure's stability wasn't tested in HSE06. In r²SCAN a vibration at Γ is imaginary, at 577i cm⁻¹."]}, "run_times": {"this_property": ["HSE06 single point (15 atoms, 18 k-points): 4 s on 16 vCPUs (AMD EPYC).", "HSE06 DFPT permittivity and Born charges with their ground state (15 atoms, 18 k-points, further k-points of its own for the field's response): 51 s on 16 vCPUs (Intel Xeon).", "Together these used 15 vCPU-minutes."]}}